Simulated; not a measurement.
{"formula": "PtInGa2", "space_group": "Cmcm", "property": "Bader charges", "method": {"name": "r²SCAN, with Bader's analysis of the density", "program": "our DFT code", "known_error": "In our tests on over 100 crystals, our DFT code's and VASP's mean charges of an element differed by 0.01 e in the median, and by about 0.3 e at most, in perchlorates, where our DFT code's match a calculation with all the electrons."}, "notes": ["A Bader charge is not an oxidation state: in a salt it's usually smaller, and in an alloy it also counts how the atoms share the space.", "Our own script averages the atoms' charges, and gives any maximum of the density on a bond between two like atoms of a non-metal or metalloid to those atoms.", "Electrons between the atoms, as in an electride, count as an atom's unless the density has a maximum there.", "The values leave out spin–orbit coupling."], "structure": {"cell": {"a": 3.891, "b": 9.246, "c": 8.028}, "sites": [["Pt", "4c", 0, 0.2145, 0.25], ["In", "4c", 0, 0.9278, 0.25], ["Ga", "8f", 0, 0.3605, 0.5409]], "relaxed_in": "r²SCAN", "starting_structure": "a calculated one from the Alexandria database"}, "values": {"mean_charges_e": {"Pt": -1.37, "In": 0.73, "Ga": 0.32}, "mean_basin_volumes_Å3": {"Pt": 22.6, "In": 18.1, "Ga": 15.8}}, "ground_state": {"method": "r²SCAN", "program": "our DFT code", "energy_above_hull_meV_per_atom": 44, "magnetic_order": "none"}, "run_times": {"this_property": ["Our DFT code, r²SCAN single point with Bader charges (8 atoms, 640 k-points): 38 s on 4 vCPUs (AMD EPYC)."]}}